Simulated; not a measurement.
{"formula": "KF", "space_group": "Fm-3m", "property": "relaxed structure and ground state", "method": {"name": "MS2", "program": "VASP 6.6.1", "in_general": "The crystal is relaxed with density functional theory in VASP, a plane-wave PAW code, using MS2, a meta-GGA functional, with spin. DFT starts from a learned potential's guess (PET-MAD or PET-OMat) where that lies near the starting structure, and from the starting structure too where the guess goes far. A few collinear magnetic orders are tried wherever a moment survives, and the relaxation keeps the starting symmetry unless such an order lowers it. All this is at 0 K, for perfectly ordered crystals, without zero-point energy, spin–orbit coupling, a Hubbard U or long-range dispersion forces. VASP gives the energies, forces and stresses, and our own optimiser moves the atoms and the cell, with the stress corrected for the finite cutoff. In our tests, runs on one structure settled in states up to 0.17 eV per atom apart, and volumes were up to 8% too small."}, "structure": {"cell": {"a": 5.331}, "sites": [["K", "4a", 0, 0, 0], ["F", "4b", 0.5, 0.5, 0.5]], "relaxed_in": "MS2", "starting_structure": "a measured one from the Crystallography Open Database", "before_relaxation": {"space_group": "Fm-3m", "cell": {"a": 5.347}, "sites": [["K", "4a", 0, 0, 0], ["F", "4b", 0.5, 0.5, 0.5]]}}, "values": {"volume_Å3_per_atom": 18.94, "density_g_per_cm3": 2.55, "formation_energy_eV_per_atom": -2.695, "band_gap_eV": 6.55, "least_direct_gap_eV": 6.55, "magnetic_order": "none"}, "measured": ["Measured at an unlisted temperature: a = 5.347 Å (Wyckoff, Crystal Structures, volume 1, 1963; COD 9008652). The relaxed volume is 0.9% smaller."], "notes_on_the_results": {"notes": ["Relaxed KF: space group Fm-3m, 2 atoms in the primitive cell, 18.94 Å³ per atom, 2.55 g/cm³", "Neighbours: K has 6 F at 2.67 Å [KF₆ octahedron]. F has 6 K at 2.67 Å. The shortest K–K distance is 3.77 Å.", "Formation energy: −2.695 eV per atom, from bcc K (space group Im-3m) and F₂ molecules.", "Magnetism: no moments survive from a start with parallel spins.", "Band gap (MS2): 6.55 eV, direct, at Γ."]}, "run_times": {"this_calculation": ["VASP, MS2 single point, 2 runs (2 atoms): 15 s (5×5×5 k-mesh, spin-polarised, light settings) and 15 s (8×8×8 k-mesh) on 4 vCPUs (AMD EPYC).", "The learned potential PET-OMat, finite-difference Hessian to precondition DFT's relaxation (2 atoms): 10 s on 4 vCPUs (AMD EPYC).", "VASP, MS2 relaxation (2 atoms, 5×5×5 k-mesh, 3 steps): 25 s on 4 vCPUs (AMD EPYC).", "VASP, MS2 single point with band energies (2 atoms, 6×6×6 k-mesh, bands at 70 k-points): 36 s on 4 vCPUs (AMD EPYC).", "Together these used 6.7 vCPU-minutes."]}}